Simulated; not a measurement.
{"formula": "Pd2In", "space_group": "Pnma", "property": "core-level shift in X-ray photoemission", "of": {"line": "In 3d", "reference": "indium, in space group 139"}, "method": {"name": "r²SCAN without spin–orbit coupling, with a core electron lifted to the Fermi level on one atom in a supercell of 48 atoms, and the valence electrons relaxed (ΔSCF). Our own script subtracts the reference crystal's result", "program": "VASP 6.6.1", "known_error": "In our tests on 43 lines of metals it missed the measured shifts by 0.3 eV on average, and Pd's and Pt's in intermetallics were about 0.6 too high."}, "notes": ["A positive shift is a higher binding energy than the reference's. The initial-state part is from the level's depth in the ground state, and the screening part is positive where the hole is screened less well than in the reference. Satellites, vibrations and surfaces are left out.", "The level's depth is from the crystal's own cell, and the screening part from two runs of the supercell with the same settings, with the hole and without. There the hole's atom is a species of its own, and the others may have softer PAW files.", "The reference was calculated at its measured structure."], "values": {"binding_energy_from_the_fermi_level_eV": 443.63, "binding_energy_shift_eV": -0.27, "initial_state_part_eV": -0.4, "screening_part_eV": 0.13, "counted_from": "the Fermi level", "reference_counted_from": "the Fermi level"}, "structure": {"cell": {"a": 5.654, "b": 4.234, "c": 8.279}, "sites": [["Pd", "4c", 0.0677, 0.25, 0.2301], ["Pd", "4c", 0.1578, 0.25, 0.572], ["In", "4c", 0.1772, 0.25, 0.9]], "relaxed_in": "r²SCAN", "starting_structure": "a calculated one from the Materials Project"}, "ground_state": {"method": "r²SCAN", "program": "our DFT code", "energy_above_hull_meV_per_atom": 0, "magnetic_order": "none"}, "run_times": {"this_property": ["VASP, r²SCAN ground state with its core levels, 2 runs: 42 s (1 atom, 20×20×20 k-mesh) and 10 min (12 atoms, 480 k-points) on 16 vCPUs (AMD EPYC).", "VASP, r²SCAN ΔSCF core-level binding energy from a ground state and a core-hole run, 2 runs: 4.8 min (27 atoms, 75 k-points) and 15 min (48 atoms, 3×3×3 k-mesh) on 16 vCPUs (AMD EPYC).", "Together these used 8.2 vCPU-hours.", "Its runs, timed or not, include those on its reference."]}}